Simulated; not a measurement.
{"formula": "V3Cr2Ni", "space_group": "P4/mmm", "property": "plasma frequency and Fermi velocity", "method": {"name": "r²SCAN", "program": "The DFT code and BoltzTraP2 26.3.1", "known_error": "In our tests on 28 metals, its plasma frequencies missed the measured ones by 13% in the median and were mostly too high, most of all in the magnets Fe and FeSn, at 1.7 and 2.6 times the measured."}, "notes": ["BoltzTraP2 interpolated the bands from 266 irreducible k-points. The sums over the Fermi surface are at 300 K, without spin–orbit coupling. The plasma frequency is Drude's, unscreened. All electrons are taken to have one mean free path λ, which isn't calculated. Correlations that make electrons heavier are left out.", "These are the figures of the magnetic order that is given, and can change much with that order.", "The remaining notes are on the crystal's structure and ground state.", "r²SCAN puts the magnetic metals Cr, Fe and Co too low in energy beside many of their compounds, so one that has been made can seem unstable, most of all where that element is among its competing phases.", "r²SCAN can give a metal moments that are too large, or that the real one lacks, and can choose the wrong order."], "structure": {"cell": {"a": 2.952, "c": 8.629}, "sites": [["V", "1a", 0, 0, 0], ["V", "2g", 0, 0, 0.3339], ["Cr", "2h", 0.5, 0.5, 0.1707], ["Ni", "1d", 0.5, 0.5, 0.5]], "relaxed_in": "r²SCAN", "starting_structure": "a calculated one from the Alexandria database"}, "values": {"plasma_frequency_eV": 3.82, "rms_fermi_velocity_1e5_m_per_s": 3.19, "resistivity_times_mean_free_path_1e-16_ohm_m2": 12.0, "lowest_plasma_frequency_eV": 3.26, "highest_plasma_frequency_eV": 4.07, "resistivity_times_mean_free_path_along_best_axis_1e-16_ohm_m2": 10.4, "resistivity_times_mean_free_path_along_worst_axis_1e-16_ohm_m2": 17.4, "spin_polarisation_of_current_percent": 17}, "ground_state": {"method": "r²SCAN", "program": "dft", "energy_above_hull_meV_per_atom": 77, "magnetic_order": "ferrimagnetic"}, "notes_on_the_results": {"notes": ["The plasma frequency is 4.07 eV in the ab plane and 3.26 along c, with a root mean square of 3.82.", "The resistivity times λ is 10.4 × 10⁻¹⁶ Ω m² in the ab plane and 17.4 along c, with a harmonic mean of 12.0.", "The mean plasma frequency is 2.92 eV for the majority spin and 2.45 eV for the minority spin, which add in squares. In these sums the two spins have 0.55 and 0.13 states per eV and atom, with root-mean-square velocities of 2.72 and 4.64 × 10⁵ m/s. With one relaxation time, the current's spin polarisation is 17%, in favour of the majority spin."]}, "run_times": {"this_property": ["r²SCAN single point with band energies (6 atoms, 1,152 k-points, bands at 105 k-points, spin-polarised): 26 s on 4 vCPUs (AMD EPYC).", "r²SCAN single point with band energies, 2 runs (6 atoms, 1,152 k-points, spin-polarised): 14 s (bands at 266 k-points) and 15 s (bands at 320 k-points) on 16 vCPUs (AMD EPYC).", "BoltzTraP2, band interpolation and Boltzmann transport, 2 runs (6 atoms, 14 bands): 5 s (105 irreducible k-points) and 7 s (266 irreducible k-points) on 4 vCPUs (AMD EPYC).", "Together these used 10 vCPU-minutes."]}}